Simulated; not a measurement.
{"formula": "ReSbO2F8", "space_group": "P2_1/c", "property": "Mössbauer parameters", "of": {"nucleus": "121Sb"}, "method": {"name": "r²SCAN+rVV10", "program": "dft", "known_error": "In our tests its isomer shifts missed 16 measured ones by 0.5 mm/s on average, and its quadrupole couplings missed 83 measured ones of various elements, three of them Sb's, by 10% in the median."}, "notes": ["The parameters are for atoms at rest. Velocities are for the γ ray of 37.13 keV. The coupling is eQVzz, for the ground level's tabulated quadrupole moment Q of −543 mb (Stone, IAEA, INDC(NDS)-0833, 2021). A site's number counts its element's sites in the structure's order.", "The isomer shift is against InSb, from the density at the nucleus by a straight line that is fitted to the measured shifts of 16 sites. In our tests that line put InSb itself at +0.47 mm/s, and not at zero. How well it ranks similar crystals hasn't been tested.", "Spin–orbit coupling is left out, which can move the gradients at and beside Re and Sb. In our tests it moved some heavy elements' by next to nothing, and Bi's in Bi₂Se₃ by over half.", "The remaining notes are on the crystal's structure and ground state.", "The gap of a halide in r²SCAN+rVV10 is typically 25 to 35% too narrow, by our tests.", "With spin–orbit coupling a gap in r²SCAN+rVV10 is usually too narrow, so it needn't be nearer the real one than the gap without."], "caution": "The crystal's structure or ground state is in some doubt; see the notes after the results.", "values": {"sites": {"Sb1": {"isomer_shift_mm_per_s": 9.6, "quadrupole_coupling_mm_per_s": -9.35, "Vzz_1e21_V_per_m2": 21.3, "asymmetry": 0.17, "Vzz_axis": "towards a neighbouring F"}, "Sb2": {"isomer_shift_mm_per_s": 9.58, "quadrupole_coupling_mm_per_s": -10.07, "Vzz_1e21_V_per_m2": 23.0, "asymmetry": 0.08, "Vzz_axis": "towards a neighbouring F"}}, "mean_isomer_shift_mm_per_s": 9.59}, "structure": {"cell": {"a": 5.381, "b": 9.828, "c": 12.243, "beta": 98.64}, "sites": [["Re", "4e", 0.3441, 0.2387, 0.2227], ["Sb", "2a", 0, 0, 0], ["Sb", "2c", 0, 0, 0.5], ["O", "4e", 0.4121, 0.1731, 0.8395], ["O", "4e", 0.4979, 0.0926, 0.2503], ["F", "4e", 0.0236, 0.1852, 0.2352], ["F", "4e", 0.0804, 0.5805, 0.6396], ["F", "4e", 0.1101, 0.0949, 0.6413], ["F", "4e", 0.2013, 0.1603, 0.0552], ["F", "4e", 0.1912, 0.6516, 0.0509], ["F", "4e", 0.2711, 0.0729, 0.4407], ["F", "4e", 0.2829, 0.5786, 0.4551], ["F", "4e", 0.4472, 0.6784, 0.861]], "relaxed_in": "r²SCAN+rVV10", "starting_structure": "a calculated one from the Materials Project"}, "ground_state": {"method": "r²SCAN+rVV10", "program": "dft", "energy_above_hull_meV_per_atom": 0, "magnetic_order": "none"}, "notes_on_the_results": {"notes": ["By Löwdin's projections, Sb1's valence shell holds 0.88 s and 1.46 p electrons, of which the p orbital along the axis of Vzz holds 0.49 electrons, and the two across it 0.48 each on average; Sb2's valence shell holds 0.88 s and 1.45 p electrons, of which the p orbital along the axis of Vzz holds 0.49 electrons, and the two across it 0.48 each on average. These counts move charge from anions to cations, so they compare only between sites with like neighbours, and to about 0.03 electron. In our tests an imbalance of under 0.2 electron followed the gradient poorly. In a few test crystals an s electron was worth about −19 mm/s of shift, and a p electron +1.", "The remaining notes are on the crystal's structure and ground state.", "The ground state's band edges weren't searched for again with spin–orbit coupling, so its gap with that may be too wide."]}, "run_times": {"this_property": ["r²SCAN+rVV10 single point with electric field gradients (48 atoms, 72 k-points): 28 s on 16 vCPUs (AMD EPYC).", "r²SCAN+rVV10 single point (48 atoms, 72 k-points): 55 s on 16 vCPUs (AMD EPYC).", "Together these used 22 vCPU-minutes."]}}